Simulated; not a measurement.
{"formula": "C8H12Cu2O8P2", "space_group": "P2_1/c", "property": "surface energy and band edges", "of": {"face": "(0 0 1)", "termination": "H (out of H2P), with H (out of HO) at 0.14 Å, HO at 0.30 Å, half a plane of C at 0.72 Å, O (out of HO) at 1.31 Å, HP (out of H2P) at 1.48 Å and CH at 1.71 Å beneath it as cut"}, "method": {"name": "r²SCAN+rVV10 on a slab, with HSE06 for the band edges that are marked so", "program": "dft", "known_error": "Magnets with a gap are untested, and on ten faces of other crystals ionisation energies were on average 0.8 eV too low in r²SCAN and 0.4 eV off in HSE06, and up to 1.7 and 1.1 too low."}, "notes": ["The slab was started in the crystal's magnetic order, and no other was tried at the face.", "The band edges are the crystal's own, and leave out the face's states in the gap.", "The moments are sizes, for each element's outermost atoms, however deep those lie. Each is within a sphere whose radius is about 0.4 of its atom's shortest bond, so a change in that bond at the face changes the value by that alone.", "The cut isn't flat, but goes round some atoms.", "The cut breaks 5.0 Cu–O (1.94 to 2.38 Å) bonds per nm², besides 2.5 H···O (1.65 Å) hydrogen bonds, for the two new faces together.", "The slab's atoms weren't shaken in DFT, so any distortion that orders the orbitals at the face may have been missed. In our tests with a U on six faces whose ions have a choice of orbitals, shaking lowered two surface energies, by 12 and 23%.", "The slab is bare and stoichiometric. A learned potential (PET-OMat) chose its cut and starting positions, from which r²SCAN+rVV10 relaxed it, with its middle held. A reconstruction may have been missed.", "The remaining notes are on the crystal's structure and ground state.", "r²SCAN binds monovalent Cu in oxides too weakly against divalent Cu and the metal, by about 0.1 eV for each Cu atom in our test against measurement. So it makes Cu₂O unstable against CuO and Cu, though the real one is stable.", "Without a U, the gap in r²SCAN+rVV10 of a compound with moments on an open d shell can be several times too narrow.", "r²SCAN+rVV10 can choose the wrong magnetic order, or give one to a crystal that really has none."], "caution": "Some of these results are doubtful; see the notes after them.", "values": {"surface_energy_J_per_m2": 0.5, "ionisation_energy_eV": 6.7, "electron_affinity_eV": 5.34, "ionisation_energy_hse06_eV": 7.19, "electron_affinity_hse06_eV": 4.19, "gap_at_face_eV": 0.69, "filled_surface_states_above_valence_top_eV": 0.33, "empty_surface_states_below_conduction_bottom_eV": 0.33, "tensile_surface_stress_averaged_over_directions_N_per_m": 0.3, "outer_atoms_move_out_from_slab_middle_A": {"H": 0.18}, "moment_within_spheres_of_topmost_atoms_μB": {"Cu": 0.67}, "their_moment_within_spheres_in_the_crystal_μB": {"Cu": 0.71}}, "structure": {"cell": {"a": 10.708, "b": 7.489, "c": 7.328, "beta": 93.03}, "sites": [["Cu", "4e", 0.0349, 0.1884, 0.0663], ["H", "4e", 0.1786, 0.0739, 0.3057], ["H", "4e", 0.1728, 0.5604, 0.6412], ["H", "4e", 0.3052, 0.0644, 0.8515], ["H", "4e", 0.3149, 0.6697, 0.3324], ["H", "4e", 0.3779, 0.2596, 0.5984], ["H", "4e", 0.4523, 0.6984, 0.6141], ["C", "4e", 0.3029, 0.5462, 0.2536], ["C", "4e", 0.4033, 0.5238, 0.1205], ["C", "4e", 0.4313, 0.1457, 0.5545], ["C", "4e", 0.4728, 0.6691, 0.0636], ["P", "4e", 0.1444, 0.5462, 0.1563], ["O", "4e", 0.0598, 0.506, 0.3146], ["O", "4e", 0.1193, 0.7281, 0.0645], ["O", "4e", 0.1318, 0.1046, 0.5138], ["O", "4e", 0.1884, 0.0663, 0.1718]], "relaxed_in": "r²SCAN+rVV10", "starting_structure": "a measured one from the Crystallography Open Database", "slab": {"atoms": 192, "thickness_A": 22.0, "surface_cell": {"a": 7.49, "b": 10.71, "gamma": 90.0}}}, "ground_state": {"method": "r²SCAN+rVV10", "program": "dft", "energy_above_hull_meV_per_atom": 118, "magnetic_order": "ferrimagnetic", "kind_of_order_is_decided_in_this_method": false}, "notes_on_the_results": {"notes": ["Relaxing moves H atoms by up to 1.0 Å, so the values are of a face that has rearranged, and may no longer end as it was cut.", "The remaining notes are on the crystal's structure and ground state.", "The magnetic order is undecided, since the lowest states are too close to rank with confidence.", "The gap depends on the order: in r²SCAN+rVV10 and on the same k-points, another state, with opposed spins and no net moment, has a gap that is 0.07 eV wider."]}, "run_times": {"this_property": ["The learned potential PET-OMat, first guess at the structure, which DFT may not use (64 atoms): 26 s on 4 vCPUs (AMD EPYC).", "The learned potential PET-OMat, screening and relaxations of candidate slabs, 6 runs: from 8 s (at most 96 atoms) to 33 min (at most 200 atoms, 11 faces) on 16 vCPUs, summing to 50 min.", "r²SCAN+rVV10 relaxation in a fixed cell, 7 runs (spin-polarised, cell with vacuum): from 3.5 min (192 atoms, 4 k-points, 8 steps) to 26 min (256 atoms, 9 k-points, 14 steps) on 16 vCPUs (AMD EPYC), summing to 62 min.", "r²SCAN+rVV10 single point, 13 runs (spin-polarised): from 66 s (128 atoms, 6 k-points, cell with vacuum) to 8.4 min (256 atoms, 9 k-points, cell with vacuum) on 16 vCPUs (AMD EPYC), summing to 41 min.", "r²SCAN+rVV10 single point with band energies, 4 runs (spin-polarised): from 27 s (64 atoms, 12 k-points, bands at 1 k-point) to 26 min (256 atoms, 9 k-points, bands at 14 k-points, cell with vacuum) on 16 vCPUs, summing to 61 min.", "HSE06 single point with band energies (64 atoms, 12 k-points, bands at 2 k-points, spin-polarised): 1.9 min on 16 vCPUs (AMD EPYC).", "HSE06 single point (192 atoms, 4 k-points, spin-polarised, cell with vacuum): 2.9 h on 32 vCPUs (AMD EPYC).", "HSE06 single point, out of memory (192 atoms, 4 k-points, spin-polarised, cell with vacuum): 27 s on 16 vCPUs (AMD EPYC).", "HSE06 single point (128 atoms, 6 k-points, spin-polarised, cell with vacuum): 12 min on 16 vCPUs (AMD EPYC).", "Together these used 153 vCPU-hours.", "These runs were for 4 cuts of its faces together."]}}